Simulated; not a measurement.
{"formula": "Nb2Fe3Sn", "space_group": "P6_3/mmc", "property": "Bader charges", "method": {"name": "r²SCAN, with Bader's analysis of the density", "program": "our DFT code", "known_error": "In our tests on over 100 crystals, our DFT code's and VASP's mean charges of an element differed by 0.01 e in the median, and by about 0.3 e at most, in perchlorates, where our DFT code's match a calculation with all the electrons."}, "notes": ["A Bader charge is not an oxidation state: in a salt it's usually smaller, and in an alloy it also counts how the atoms share the space.", "Our own script averages the atoms' charges, and gives any maximum of the density on a bond between two like atoms of a non-metal or metalloid to those atoms.", "Electrons between the atoms, as in an electride, count as an atom's unless the density has a maximum there.", "The values leave out spin–orbit coupling.", "The remaining notes are on the crystal's structure and ground state.", "r²SCAN puts the magnetic metals Cr, Fe and Co too low in energy beside many of their compounds, so one that has been made can seem unstable, most of all where that element is among its competing phases.", "r²SCAN can give a metal moments that are too large, or that the real one lacks, and can choose the wrong order."], "structure": {"cell": {"a": 4.978, "c": 8.506}, "sites": [["Nb", "4f", "1/3", "2/3", 0.0657], ["Fe", "6h", 0.8243, 0.6486, 0.25], ["Sn", "2a", 0, 0, 0]], "relaxed_in": "r²SCAN", "starting_structure": "a calculated one from the Alexandria database"}, "values": {"mean_charges_e": {"Nb": 0.76, "Fe": -0.3, "Sn": -0.62}, "mean_basin_volumes_Å3": {"Nb": 16.1, "Fe": 13.4, "Sn": 18.9}}, "ground_state": {"method": "r²SCAN", "program": "our DFT code", "energy_above_hull_meV_per_atom": 58, "magnetic_order": "antiferromagnetic"}, "run_times": {"this_property": ["Our DFT code, r²SCAN single point with Bader charges (12 atoms, 600 k-points, spin-polarised): 36 s on 16 vCPUs (AMD EPYC)."]}}